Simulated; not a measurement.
{"fragment": "Ru(CH2CHCHCH2)(PhEt)", "formula": "RuC12H16", "covered_by": "PhEt*, 1 in the cell, or 0.6 a nm²", "abbreviations": {"PhEt": "ethylbenzene, C8H10"}, "face": "Ru(0001)", "about": "Part of a network of reactions for the thermal atomic layer deposition of Ru on itself. The slab was cut from the crystal at rev-vdW-DF2's lattice (a = 2.711, c = 4.276 Å), and is 6.4 Å thick, with its lowest 50% of atoms held. In rev-vdW-DF2's tests of this slab with Cl, CO and an adatom, a finer k-mesh than the energies' moved an energy of adsorption by up to 0.01 eV (0.5%), a wider cell (where the site was the same) by 0.01 eV (0.6%), and more held layers by 0.07 eV (3.3%), where the percentages are of those energies' mean size.", "method": "Plane-wave PAW DFT in our DFT code. rev-vdW-DF2 made the structures and vibrations, from starts that learned potentials proposed, and r²SCAN+rVV10, optB88-vdW and RPBE are single points on those structures. optB88-vdW is close kin to rev-vdW-DF2, so their agreement shows little. RPBE has no dispersion, so it binds large fragments too weakly, to the slab and to each other. A star marks what is adsorbed. Energies are electronic, with no zero-point energy unless they say so. PET-MAD ran with D3 dispersion. The slab is Ru100, with its lowest 50 atoms held, in a cell of 1.59 nm² by 25 Å, with a dipole correction. Its k-mesh is 2×2 shifted for structures and 3×3 shifted for energies, which are extrapolated from a Gaussian smearing of 0.2 eV. Each energy had a search for lower electronic states. rev-vdW-DF2's also tested for a magnet, and the other methods have spin only where it found one. In a bond or a structure the slab's atoms are marked (s) and the layer's (l), and z is from the slab's highest atom under the layer alone. Atoms count as bonded within 1.22 times the sum of their covalent radii plus 0.1 Å, and hollows of different stacking aren't told apart. Wavenumbers are with the slab held still, so by the reduced mass the stretch of a bond to one of its atoms is too low, by up to about half where that atom is much the lighter. The layer is held still too, so the stretch of a heavy atom's bond to one of its light atoms can be several times too low. The layer's copies are spectators, and whatever the equation names is added to them. Every structure has that same count, which stay whole on the slab but are arranged anew, and its energy is taken against the layer alone, as its own search arranged it, which needn't be the lowest way. What is added can squeeze the spectators into the rest of a small cell, which can cost more than on a wide face at this coverage. Only a metal atom that is added, bare or in a complex, may bond to spectators, and not if one of its ligands is their like. Any other bond to one counts as another species, and so as another step. Whether such a layer would form, or last at a process's temperature, isn't tested here.", "the_layer_alone_in_rev-vdW-DF2": {"copies_by_their_bonds": {"C to 1 Ru (×5)": 1}}, "known_errors": ["Against 9 binding energies of H, O and small molecules on Ru, Rh and Ir, derived from measurements, the mean absolute error was 0.33 eV (29% of the mean size) in rev-vdW-DF2, 0.49 (43%) in r²SCAN+rVV10, 0.33 (29%) in optB88-vdW and 0.29 (25%) in RPBE. In rev-vdW-DF2, all of them were too strong. RPBE's error is mostly that of NH₃ and two alkanes, which it binds too weakly or not at all. In rev-vdW-DF2, 7 differences between them of over 0.2 eV (0.61 on average) were 25% off, and 100% had the right sign. So rev-vdW-DF2 missed our pass mark (0.2 eV and 25%, with differences under 50% off and 85% right in sign). Trends between faces are barely tested. No measured case had a halogen, a precursor or a large ligand, or was on Mo or a compound.", "In all 26 whole reactions that were checked against tabulated enthalpies (of metal halides, carbonyls and RuO₄), all four methods put the way from the gaseous precursor to the film too far uphill, by a mean 1.6 to 1.9 eV a molecule (47% to 57% of the mean size). Their spread doesn't show this error, and how it's shared among the steps is unknown.", "That check is of clean faces. Among spectators only two values were checked, water's binding among O on Ru and CO's barrier to burning among O on Rh (with 0.44 of a layer, against the measured 0.5), and the mean absolute error was 0.18 eV (20% of the mean size) in rev-vdW-DF2, 0.33 (37%) in r²SCAN+rVV10, 0.18 (21%) in optB88-vdW and 0.27 (30%) in RPBE. These are too few for a pass.", "A lower arrangement may exist. A fragment that is no step's reactant has seldom had such a start.", "Of 161 random states and tops on covered faces, a search twice as long from another seed found one lower by over 0.1 eV for 29 (18%), by 1.12 eV at most, and only a higher one for 25. It found one for 1 of the 2 that had none.", "In 14 random cases with no spin in the narrower cells, VASP's r²SCAN+rVV10 gave the saddles' heights over their two ends within 0.008 eV of this program's on average (1.0% of their mean size), and 0.04 eV at worst."], "search": "The learned potential PET-MAD relaxed 56 starts, and then 32 changes to the lowest. The starts brought the free molecule down onto the layer or into a hole in it, or took its poses from the clean face, so a lower form may lie behind a barrier. One more had DFT's state on the clean face, held while the spectators settled. Another learned potential relaxed the lowest again. DFT relaxed 5 of the proposed structures.", "reaction": "Ru(CH2CHCHCH2)(PhEt)(g) → Ru(CH2CHCHCH2)(PhEt)*", "its_energy_eV": {"covered": {"rev-vdW-DF2": -3.09, "r²SCAN+rVV10": -3.52, "optB88-vdW": -3.1, "RPBE": -0.29, "range": "3.23 eV, 129% of their mean size (0.43 eV without RPBE)", "signs": "agree"}, "clean": {"rev-vdW-DF2": -3.52, "r²SCAN+rVV10": -4.01, "optB88-vdW": -3.41, "RPBE": -0.74}}, "rise_from_the_clean_face_eV": {"rev-vdW-DF2": 0.43, "r²SCAN+rVV10": 0.49, "optB88-vdW": 0.31, "RPBE": 0.45, "range": "0.18 eV, 43% of their mean size (0.18 eV without RPBE)", "signs": "agree"}, "entrance": "PET-MAD pressed the molecule through the layer onto the slab and lifted it off in several ways, and DFT relaxed only the highest point of the lowest one or two, with the height of its centre held and springs that keep its bonds from stretching far, which can raise it. A point whose layer then moved by over 0.8 Å is passed over, so the easiest way in may be lower. It lay 6.4 Å from the slab, and at -0.11 eV against the free molecule in rev-vdW-DF2. So no clear barrier over the gas was seen, but the potential may hide one further in. The layer moved by up to 0.3 Å in that relaxation, so a point further in may lie higher.", "in_rev-vdW-DF2": {"bonded": "Ru to 3 Ru; C to 1 Ru (×6)", "bonded_on_the_clean_face": "Ru to 3 Ru; C to 1 Ru (×6)", "bonds_to_the_slab_Å": {"Ru1–Ru(s)": [2.54, 2.58, 2.62], "C19–Ru(s)": [2.35], "C20–Ru(s)": [2.22], "C22–Ru(s)": [2.2], "C24–Ru(s)": [2.19], "C26–Ru(s)": [2.31], "C28–Ru(s)": [2.2]}, "own_bonds_Å": {"Ru1–C2": 2.23, "Ru1–C5": 2.19, "C2–C5": 1.42, "Ru1–C7": 2.19, "C5–C7": 1.43, "Ru1–C9": 2.22, "C7–C9": 1.42, "C12–C16": 1.54, "C16–C19": 1.51, "C19–C20": 1.42, "C20–C22": 1.48, "Ru1–H23": 1.96, "C22–H23": 1.15, "C22–C24": 1.48, "C24–C26": 1.43, "C19–C28": 1.47, "C26–C28": 1.46}, "bader_charge_e": -0.5, "bader_charges_e": {"Ru1": 0.32, "C2": -0.12, "C5": -0.1, "C7": -0.1, "C9": -0.12, "C12": 0.03, "C16": 0.04, "C19": -0.08, "C20": -0.11, "C22": -0.13, "C24": -0.11, "C26": -0.11, "C28": -0.11}, "work_function_eV": {"the_layer_alone": 4.48, "with_it": 3.78}, "wavenumbers_cm-1": "42 53 62 76 81 105 114 119 134 143 146 200 212 292 306 323 327 341 360 413 424 451 460 473 505 551 608 616 700 723 734 755 773 782 815 844 845 865 874 889 903 914 915 921 944 1000 1022 1029 1031 1033 1073 1111 1142 1158 1194 1222 1226 1266 1303 1334 1349 1353 1357 1369 1379 1414 1426 1440 1444 1449 1456 2391 2670 2931 2939 3000 3003 3010 3011 3013 3017 3026 3028 3047 3063 3101 3105", "to_the_nearest_spectators_Å": ["H4–H(l) 2.34"], "structure_Å": "Ru1 0.00 0.00 2.02; C2 -1.17 -1.60 3.03; H3 -0.65 -2.55 2.86; H4 -2.25 -1.66 2.87; C5 -0.69 -0.66 3.98; H6 -1.37 -0.01 4.54; C7 0.72 -0.41 4.04; H8 1.08 0.43 4.64; C9 1.58 -1.10 3.14; H10 1.44 -2.16 2.92; H11 2.61 -0.76 3.08; C12 2.28 5.88 4.21; H13 2.07 4.98 4.82; H14 1.45 6.59 4.36; H15 3.20 6.34 4.59; C16 2.43 5.50 2.73; H17 3.32 4.85 2.60; H18 2.66 6.44 2.17; C19 1.21 4.81 2.17; C20 1.18 3.39 2.14; H21 2.06 2.85 2.51; C22 -0.07 2.61 2.05; H23 -0.10 1.78 2.84; C24 -1.31 3.42 2.09; H25 -2.22 2.92 2.46; C26 -1.27 4.84 2.09; H27 -2.18 5.38 2.39; C28 -0.02 5.60 2.08; H29 -0.04 6.55 2.63; Ru(s) -1.44 -0.78 -0.02; Ru(s) 1.37 -0.80 -0.02; Ru(s) -0.04 1.64 0.07; Ru(s) 1.38 3.94 0.00; Ru(s) -1.46 3.94 -0.03; Ru(s) -0.04 6.26 -0.02; H(l) -4.56 -1.87 2.58"}, "doubts": ["Some of these results are doubtful; see the notes after them."], "notes_on_the_results": {"doubts": ["Ru(CH2CHCHCH2)(PhEt)* is 0.33 eV higher in rev-vdW-DF2 in the lowest pose found with no bond past the usual limit.", "Ru(CH2CHCHCH2)(PhEt)* on the clean face is 0.16 eV higher in rev-vdW-DF2 in the lowest pose found with no bond past the usual limit."]}, "run_times": ["a search for a fragment's layers with the learned potential PET-MAD (208 atoms): 3,954 s on 16 vCPUs (AMD EPYC).", "anneals by molecular dynamics, and relaxations with a learned potential, and not DFT (118 atoms): 92 s on one shared H100.", "relaxations with a learned potential, and not DFT, 2 runs (118 to 147 atoms): 2 s each on one shared H100.", "rev-vdW-DF2 relaxation of a slab in our DFT code, 10 runs (118 to 147 atoms): 200 to 2,477 s each on 16 vCPUs (AMD EPYC, Intel Xeon).", "rev-vdW-DF2 single point on a slab in our DFT code, with a search for lower electronic states, 4 runs (118 to 147 atoms): 70 to 1,351 s each on 16 vCPUs (AMD EPYC, Intel Xeon).", "a search for a fragment's poses with the learned potential PET-MAD (129 atoms): 1,349 s on 16 vCPUs (AMD EPYC).", "a search for a fragment's poses among spectators with the learned potential PET-MAD (147 atoms): 1,847 s on 16 vCPUs (AMD EPYC).", "a search for spectators' places around a held fragment with the learned potential PET-MAD (147 atoms): 143 s on 16 vCPUs (AMD EPYC).", "r²SCAN+rVV10 single point on a slab in our DFT code, with a search for lower electronic states, 4 runs (118 to 147 atoms): 305 to 1,042 s each on 16 vCPUs (AMD EPYC, Intel Xeon).", "optB88-vdW single point on a slab in our DFT code, with a search for lower electronic states, 4 runs (118 to 147 atoms): 111 to 375 s each on 16 vCPUs (AMD EPYC, Intel Xeon).", "RPBE single point on a slab in our DFT code, with a search for lower electronic states, 4 runs (118 to 147 atoms): 70 to 177 s each on 16 vCPUs (AMD EPYC, Intel Xeon).", "rev-vdW-DF2 force constants of an adsorbate by finite differences in our DFT code, 5 runs (147 atoms): 1,423 to 3,947 s each on 16 vCPUs (AMD EPYC, Intel Xeon).", "rev-vdW-DF2 relaxation with a molecule's height held in our DFT code, with the learned potential PET-MAD choosing the steps, 2 runs (147 atoms): 687 to 1,769 s each on 16 vCPUs (AMD EPYC, Intel Xeon).", "a run of our DFT code that needed more memory, 2 runs (118 to 147 atoms): 213 to 320 s each on 16 vCPUs (AMD EPYC).", "rev-vdW-DF2 single point on a slab in our DFT code, with a search for lower electronic states, 2 runs (118 to 147 atoms): 577 to 1,131 s each on 32 vCPUs (Intel Xeon)."]}